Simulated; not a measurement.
{"formula": "Bi2GeO5", "space_group": "Cm", "property": "lattice thermal conductivity", "of": {"temperature_K": 300}, "method": {"name": "the phonons' Boltzmann equation by relaxation times, with three-phonon and isotope scattering, and wave-like tunnelling between branches, on forces from r²SCAN", "program": "The DFT code and phono3py 4.13, with our own scripts for the force constants", "known_error": "In our tests near 300 K, some in PBEsol, crystals that were too anharmonic for this method or had imaginary modes came out at 0.3 to 4 times the measured value."}, "notes": ["The crystal is taken as perfectly ordered, and any mixing of its elements on one kind of site, as in a solid solution, would usually lower the conductivity, and greatly if their masses differ widely.", "Wavevectors q are in the reciprocal axes of the conventional cell.", "The vibrations are calculated without spin–orbit coupling, which can shift them with such heavy atoms.", "The remaining notes are on the crystal's structure and ground state.", "With spin–orbit coupling a gap in r²SCAN is usually too narrow, so it needn't be nearer the real one than the gap without."], "caution": "Some of these results are doubtful; see the notes after them.", "values": {"conductivity_W_per_m_K": null}, "structure": {"cell": {"a": 7.539, "b": 8.147, "c": 5.646, "beta": 131.39}, "sites": [["Bi", "4b", 0, 0.229, 0], ["Ge", "2a", 0.0919, 0, 0.614], ["O", "2a", 0.4076, 0, 0.8607], ["O", "2a", 0.9104, 0, 0.7181], ["O", "2a", 0.9328, 0, 0.2095], ["O", "4b", 0.1249, 0.233, 0.7007]], "relaxed_in": "r²SCAN", "starting_structure": "a calculated one from the Alexandria database"}, "ground_state": {"method": "r²SCAN", "program": "dft", "energy_above_hull_meV_per_atom": 117, "magnetic_order": "none"}, "notes_on_the_results": {"notes": ["The conductivity isn't settled, since the fitted force constants give imaginary phonons, among them a long sound wave of 5i cm⁻¹ at q = (0, 0, 1/11) (in the Brillouin zone of Cm), moving the atoms mostly along b, with 74% of its kinetic energy on Bi, 14% on O and 12% on Ge, which may be the fit's error or a real instability.", "With the imaginary modes simply left out, phono3py gives 1.4 W/(m K) at 300 K, as a mean over directions, with principal values from 0.83 to 1.9. That is by relaxation times and tunnelling, and without four-phonon scattering. It may be far off, and counts as no value. In our test in DFT, five real crystals with modes of up to 110i cm⁻¹ came out at 0.3 to 1.9 times their measured conductivities.", "In its harmonic spectrum, by frozen waves, a mode at Γ or on the zone's boundary is too soft, beside the calculation's noise, to be sure of its frequency or that it's real.", "The remaining notes are on the crystal's structure and ground state.", "Another structure of this formula, one from the Materials Project in space group Cmc2_1, lies 109 meV per atom below the crystal.", "Without spin–orbit coupling, a wide gap in r²SCAN of an oxide of Bi is typically within about 10% of the measured edge of absorption."]}, "run_times": {"this_property": ["Drawing of randomly displaced supercells: 1 s on 4 vCPUs (Intel Xeon).", "r²SCAN single point, 180 runs: from 7 s (24 atoms, 9 k-points) to 31 s (40 atoms, 9 k-points) on 4 vCPUs, summing to 54 min.", "r²SCAN single point, 2 runs (40 atoms, 12 k-points): 7 to 9 s each on 16 vCPUs (AMD EPYC).", "r²SCAN DFPT permittivity and Born charges with their ground state (8 atoms, 5×5×5 k-mesh, further k-points of its own for the field's response): 9 s on 16 vCPUs (AMD EPYC).", "phono3py, harmonic phonons, after a fit of force constants to given forces (8 atoms, 1,386 q-points): 66 s on 16 vCPUs (Intel Xeon).", "phono3py, phonon Boltzmann transport by relaxation times with three-phonon scattering, after a fit of force constants to given forces (8 atoms, 1,386 q-points): 3.2 min on 16 vCPUs (Intel Xeon).", "Together these used 4.8 vCPU-hours."]}}